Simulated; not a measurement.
{"series": "one dangling bond's passivants (at H95, a dangling bond on Si, backed by three N) in a stack of SiO₂ on Si₃N₄, by the passivant", "what_changes": "the passivant", "about": "These values are gathered from the members' own records, and the series may have further members that aren't given here. A pair of members is compared in the methods that have both. The methods disagree on it if two put it in opposite orders, each by more than any stated margin, and it's otherwise too close to tell if one is within that margin. Signs are counted likewise. A percentage is null where the mean size is within the margin. Agreement between methods doesn't show that they're right.", "quantities": [{"quantity": "the energy that passivation takes up, in eV, with atoms exchanged with their elements and the Fermi level at mid-gap in amorphous Si₃N₄", "methods_and_checks": ["Plane-wave PAW DFT, with waves that fade out about a cutoff of 510 eV and end at 561, the one k-point (¼, ¼, ¼) and 0.01 eV of Gaussian smearing. The meta-GGA r²SCAN and the screened hybrid HSE06 each relaxed all the atoms, at a fixed lattice. The learned potential PET-MAD proposed the forms. Each defect is in its lowest held charge, and a group such as OH is whole unless a note says otherwise. A layer's band edges are calculated apart, in the same functional on a k-mesh, and lined up by the potential at its inner atoms. They are the bulk material's, and lack a thin layer's confinement, though a monolayer's are those of the lone sheet. A crystal's have r²SCAN's shift from spin–orbit coupling, which nothing else has, and a glass's lie in the tails of its bands. Against 10 measured activation energies of H₂'s reaction with dangling bonds and of the H's loss, with zero-point terms, HSE06 was 0.35 eV off on average (16% of their size). That missed our marks, but beat predicting no change between like cases. The others' mean misses were: HISS 0.36 eV (17%), r²SCAN 0.39 eV (18%). At the Si and Ge of a channel, its barriers counted from H₂ in the gas were on average 0.33 eV too low (21%), and its energies to free an H atom 0.48 eV too high (18%). Some of the measured barriers count from H₂ dissolved in the oxide, which could move that first error by 0.1 eV (6%) either way. Those are all in Si, SiGe, SiC or SiO₂, and no other material's, passivant's or step's energy was checked. r²SCAN's anharmonic X–H stretches were on average 2.6% from 12 measured ones, some of them on free surfaces. That failed our check, as it did no better between like cases than predicting no change. Against 10 measured levels of dangling bonds at Si and SiC under SiO₂, HSE06 was 0.58 eV off on average (28% of the gap). That failed our check, as it did no better between like cases than predicting no change. On Si its +1/0 levels were on average 0.31 eV too low (28%), and its 0/−1 levels 0.13 eV too high (12%). On SiC those of a C adatom over a second-layer C, which may not be the measured centre, were 2.01 eV too high (62%). Against 46 measured levels of main-group defects in bulk crystals, placed in the middle of such stacks' channels, HSE06 gave a value for 43, and was 0.13 eV off on average (7% of the gap). That missed our marks, but beat predicting no change between like cases. Against 24 measured levels of transition metals placed likewise, HSE06 was 0.18 eV off on average (13% of the gap). That passed our check. Against 9 measured levels in insulators, which are less surely assigned, HSE06 gave a value for 7, and was 0.54 eV off on average (8% of the insulator's calculated gap), mostly too low. That missed our marks, but beat predicting no change between like cases. Against 36 measured valence offsets at insulators, HSE06 was 0.73 eV off on average (36% of their size), mostly too low. That missed our marks, but beat predicting no change between like cases. HSE06's isotropic hyperfine couplings were a median of 22% from 9 measured ones. That missed our marks, but beat predicting no change between like cases. For SiO₂ on Si₃N₄, the HSE06 barrier for holes from amorphous Si₃N₄ into amorphous SiO₂, as a mean over its interfaces, is 0.28 eV (11%) under one laboratory's measurement. At the nitride's K centre (a dangling bond on Si with three N behind it), HSE06 had the neutral's spin on that Si, as measured, at 6 of 6 sites, and the measured negative U at 2 of 6 sites (with no value at 1). The mean of its two levels was 1.22 eV too low (27% of the gap). This is no independent check. "], "members": [{"member": "Al in place of the Si", "note": "With the passivant: In HSE06's charge +2 and +1 every held start rebonded, so that the defect left the site at which it was made, or spread into the glass. A level to a charge that stayed includes that rearrangement, which needn't be undone when the carrier returns. With the passivant: In r²SCAN charge −2 lies 0.50 eV lower, by its relaxation alone, once the defect has moved to a site nearby, which isn't counted here. With the passivant: In HSE06's charge +2 the stack's own anions have bonded to each other (N28–N33), which takes two holes. A level that makes such a bond may be the stack's own, and the search reaches it beside only some defects. ", "HSE06": -0.83, "HISS": -0.88, "r²SCAN": -0.81}, {"member": "As in place of the Si", "note": "With the passivant: In HSE06's charge −2 every held start rebonded, so that the defect left the site at which it was made, or spread into the glass. A level to a charge that stayed includes that rearrangement, which needn't be undone when the carrier returns. ", "HSE06": 0.76, "HISS": 0.86, "r²SCAN": 0.89}, {"member": "B in place of the Si", "HSE06": -1.24, "HISS": -1.14, "r²SCAN": -1.08}, {"member": "Br", "note": "The stack was built round an H atom at this site, so a larger passivant may have less room than one that was there as the insulator grew.", "HSE06": -2.45, "HISS": -2.61, "r²SCAN": -2.62}, {"member": "Cl", "note": "The stack was built round an H atom at this site, so a larger passivant may have less room than one that was there as the insulator grew.", "HSE06": -3.17, "HISS": -3.35, "r²SCAN": -3.33}, {"member": "H", "HSE06": -1.84, "HISS": -1.92, "r²SCAN": -1.78}, {"member": "O", "note": "At mid-gap HSE06 has the charge 0 when bare, and −1 with the passivant. The stack was built round an H atom at this site, so a larger passivant may have less room than one that was there as the insulator grew. With the passivant: In charge −1 the atoms ended in different forms in HSE06 and r²SCAN, so part of their difference is one of structure. With the passivant: In HSE06's charge 0 and −1 one of the stack's own H atoms has left its bond (N88–H89), which makes another defect. Its energy and levels include that reaction.", "HSE06": -3.96, "HISS": -4.03, "r²SCAN": -4.28}, {"member": "P in place of the Si", "HSE06": -0.09, "HISS": -0.04, "r²SCAN": 0.09}, {"member": "S", "note": "At mid-gap HSE06 has the charge 0 when bare, and −1 with the passivant. The stack was built round an H atom at this site, so a larger passivant may have less room than one that was there as the insulator grew. In HSE06 the passivant isn't only a cap, as it also bonds to other atoms: in charge +1, N88. Such a charge's energies aren't those of one bond.", "HSE06": -1.59, "HISS": -1.64, "r²SCAN": -1.89}, {"member": "Sb in place of the Si", "HSE06": 1.03, "HISS": 1.15, "r²SCAN": 1.03}], "agreement": {"margin": 0.05, "all methods": {"on_each_member's_sign": {"agree": 9, "disagree": 1}, "on_each_pair's_order": {"agree": 44, "disagree": 1}}, "HISS against HSE06": {"on_each_member's_sign": {"agree": 9, "disagree": 0, "too_close_to_tell": 1}, "on_each_pair's_order": {"agree": 45, "disagree": 0}, "mean_difference": -0.022, "mean_absolute_difference_as_percent_of_the_mean_size": 5.7, "mean_absolute_difference_in_changes_between_members_as_percent_of_their_mean_size": 6.6}, "r²SCAN against HSE06": {"on_each_member's_sign": {"agree": 9, "disagree": 1}, "on_each_pair's_order": {"agree": 44, "disagree": 1}, "mean_difference": -0.04, "mean_absolute_difference_as_percent_of_the_mean_size": 8.8, "mean_absolute_difference_in_changes_between_members_as_percent_of_their_mean_size": 11.3}}}, {"quantity": "the level +1/0 with the passivant, in eV over the valence edge of amorphous Si₃N₄", "methods_and_checks": ["Plane-wave PAW DFT, with waves that fade out about a cutoff of 510 eV and end at 561, the one k-point (¼, ¼, ¼) and 0.01 eV of Gaussian smearing. The meta-GGA r²SCAN and the screened hybrid HSE06 each relaxed all the atoms, at a fixed lattice. The learned potential PET-MAD proposed the forms. Each defect is in its lowest held charge, and a group such as OH is whole unless a note says otherwise. A layer's band edges are calculated apart, in the same functional on a k-mesh, and lined up by the potential at its inner atoms. They are the bulk material's, and lack a thin layer's confinement, though a monolayer's are those of the lone sheet. A crystal's have r²SCAN's shift from spin–orbit coupling, which nothing else has, and a glass's lie in the tails of its bands. Against 10 measured activation energies of H₂'s reaction with dangling bonds and of the H's loss, with zero-point terms, HSE06 was 0.35 eV off on average (16% of their size). That missed our marks, but beat predicting no change between like cases. The others' mean misses were: HISS 0.36 eV (17%), r²SCAN 0.39 eV (18%). At the Si and Ge of a channel, its barriers counted from H₂ in the gas were on average 0.33 eV too low (21%), and its energies to free an H atom 0.48 eV too high (18%). Some of the measured barriers count from H₂ dissolved in the oxide, which could move that first error by 0.1 eV (6%) either way. Those are all in Si, SiGe, SiC or SiO₂, and no other material's, passivant's or step's energy was checked. r²SCAN's anharmonic X–H stretches were on average 2.6% from 12 measured ones, some of them on free surfaces. That failed our check, as it did no better between like cases than predicting no change. Against 10 measured levels of dangling bonds at Si and SiC under SiO₂, HSE06 was 0.58 eV off on average (28% of the gap). That failed our check, as it did no better between like cases than predicting no change. On Si its +1/0 levels were on average 0.31 eV too low (28%), and its 0/−1 levels 0.13 eV too high (12%). On SiC those of a C adatom over a second-layer C, which may not be the measured centre, were 2.01 eV too high (62%). Against 46 measured levels of main-group defects in bulk crystals, placed in the middle of such stacks' channels, HSE06 gave a value for 43, and was 0.13 eV off on average (7% of the gap). That missed our marks, but beat predicting no change between like cases. Against 24 measured levels of transition metals placed likewise, HSE06 was 0.18 eV off on average (13% of the gap). That passed our check. Against 9 measured levels in insulators, which are less surely assigned, HSE06 gave a value for 7, and was 0.54 eV off on average (8% of the insulator's calculated gap), mostly too low. That missed our marks, but beat predicting no change between like cases. Against 36 measured valence offsets at insulators, HSE06 was 0.73 eV off on average (36% of their size), mostly too low. That missed our marks, but beat predicting no change between like cases. HSE06's isotropic hyperfine couplings were a median of 22% from 9 measured ones. That missed our marks, but beat predicting no change between like cases. For SiO₂ on Si₃N₄, the HSE06 barrier for holes from amorphous Si₃N₄ into amorphous SiO₂, as a mean over its interfaces, is 0.28 eV (11%) under one laboratory's measurement. At the nitride's K centre (a dangling bond on Si with three N behind it), HSE06 had the neutral's spin on that Si, as measured, at 6 of 6 sites, and the measured negative U at 2 of 6 sites (with no value at 1). The mean of its two levels was 1.22 eV too low (27% of the gap). This is no independent check. "], "members": [{"member": "Al in place of the Si", "note": "In HSE06 these two charges are never the lowest together. With the passivant: In HSE06's charge +2 and +1 every held start rebonded, so that the defect left the site at which it was made, or spread into the glass. A level to a charge that stayed includes that rearrangement, which needn't be undone when the carrier returns. With the passivant: In r²SCAN charge −2 lies 0.50 eV lower, by its relaxation alone, once the defect has moved to a site nearby, which isn't counted here. With the passivant: In HSE06's charge +2 the stack's own anions have bonded to each other (N28–N33), which takes two holes. A level that makes such a bond may be the stack's own, and the search reaches it beside only some defects. ", "HSE06": 0.28, "HISS": 0.68, "TASK": -0.51, "r²SCAN": -0.24}, {"member": "P in place of the Si", "HSE06": 0.19, "HISS": 0.64, "TASK": -0.25, "r²SCAN": -0.34}, {"member": "S", "note": "The stack was built round an H atom at this site, so a larger passivant may have less room than one that was there as the insulator grew. In HSE06 the passivant isn't only a cap, as it also bonds to other atoms: in charge +1, N88. Such a charge's energies aren't those of one bond.", "HSE06": 0.98, "HISS": 1.32, "TASK": 0.15, "r²SCAN": 0.14}], "agreement": {"margin": 0.05, "HISS against HSE06": {"on_each_member's_sign": {"agree": 3, "disagree": 0}, "on_each_pair's_order": {"agree": 2, "disagree": 0, "too_close_to_tell": 1}, "mean_difference": 0.397, "mean_absolute_difference_as_percent_of_the_mean_size": 82.1, "mean_absolute_difference_in_changes_between_members_as_percent_of_their_mean_size": 13.9}, "TASK against HSE06": {"on_each_member's_sign": {"agree": 1, "disagree": 2}, "on_each_pair's_order": {"agree": 2, "disagree": 1}, "mean_difference": -0.687, "mean_absolute_difference_as_percent_of_the_mean_size": 142.1, "mean_absolute_difference_in_changes_between_members_as_percent_of_their_mean_size": 49.4}, "r²SCAN against HSE06": {"on_each_member's_sign": {"agree": 1, "disagree": 2}, "on_each_pair's_order": {"agree": 3, "disagree": 0}, "mean_difference": -0.63, "mean_absolute_difference_as_percent_of_the_mean_size": 130.3, "mean_absolute_difference_in_changes_between_members_as_percent_of_their_mean_size": 40.5}}}, {"quantity": "the level 0/−1 with the passivant, in eV over the valence edge of amorphous Si₃N₄", "methods_and_checks": ["Plane-wave PAW DFT, with waves that fade out about a cutoff of 510 eV and end at 561, the one k-point (¼, ¼, ¼) and 0.01 eV of Gaussian smearing. The meta-GGA r²SCAN and the screened hybrid HSE06 each relaxed all the atoms, at a fixed lattice. The learned potential PET-MAD proposed the forms. Each defect is in its lowest held charge, and a group such as OH is whole unless a note says otherwise. A layer's band edges are calculated apart, in the same functional on a k-mesh, and lined up by the potential at its inner atoms. They are the bulk material's, and lack a thin layer's confinement, though a monolayer's are those of the lone sheet. A crystal's have r²SCAN's shift from spin–orbit coupling, which nothing else has, and a glass's lie in the tails of its bands. Against 10 measured activation energies of H₂'s reaction with dangling bonds and of the H's loss, with zero-point terms, HSE06 was 0.35 eV off on average (16% of their size). That missed our marks, but beat predicting no change between like cases. The others' mean misses were: HISS 0.36 eV (17%), r²SCAN 0.39 eV (18%). At the Si and Ge of a channel, its barriers counted from H₂ in the gas were on average 0.33 eV too low (21%), and its energies to free an H atom 0.48 eV too high (18%). Some of the measured barriers count from H₂ dissolved in the oxide, which could move that first error by 0.1 eV (6%) either way. Those are all in Si, SiGe, SiC or SiO₂, and no other material's, passivant's or step's energy was checked. r²SCAN's anharmonic X–H stretches were on average 2.6% from 12 measured ones, some of them on free surfaces. That failed our check, as it did no better between like cases than predicting no change. Against 10 measured levels of dangling bonds at Si and SiC under SiO₂, HSE06 was 0.58 eV off on average (28% of the gap). That failed our check, as it did no better between like cases than predicting no change. On Si its +1/0 levels were on average 0.31 eV too low (28%), and its 0/−1 levels 0.13 eV too high (12%). On SiC those of a C adatom over a second-layer C, which may not be the measured centre, were 2.01 eV too high (62%). Against 46 measured levels of main-group defects in bulk crystals, placed in the middle of such stacks' channels, HSE06 gave a value for 43, and was 0.13 eV off on average (7% of the gap). That missed our marks, but beat predicting no change between like cases. Against 24 measured levels of transition metals placed likewise, HSE06 was 0.18 eV off on average (13% of the gap). That passed our check. Against 9 measured levels in insulators, which are less surely assigned, HSE06 gave a value for 7, and was 0.54 eV off on average (8% of the insulator's calculated gap), mostly too low. That missed our marks, but beat predicting no change between like cases. Against 36 measured valence offsets at insulators, HSE06 was 0.73 eV off on average (36% of their size), mostly too low. That missed our marks, but beat predicting no change between like cases. HSE06's isotropic hyperfine couplings were a median of 22% from 9 measured ones. That missed our marks, but beat predicting no change between like cases. For SiO₂ on Si₃N₄, the HSE06 barrier for holes from amorphous Si₃N₄ into amorphous SiO₂, as a mean over its interfaces, is 0.28 eV (11%) under one laboratory's measurement. At the nitride's K centre (a dangling bond on Si with three N behind it), HSE06 had the neutral's spin on that Si, as measured, at 6 of 6 sites, and the measured negative U at 2 of 6 sites (with no value at 1). The mean of its two levels was 1.22 eV too low (27% of the gap). This is no independent check. "], "members": [{"member": "Al in place of the Si", "note": "With the passivant: In HSE06's charge +2 and +1 every held start rebonded, so that the defect left the site at which it was made, or spread into the glass. A level to a charge that stayed includes that rearrangement, which needn't be undone when the carrier returns. With the passivant: In r²SCAN charge −2 lies 0.50 eV lower, by its relaxation alone, once the defect has moved to a site nearby, which isn't counted here. With the passivant: In HSE06's charge +2 the stack's own anions have bonded to each other (N28–N33), which takes two holes. A level that makes such a bond may be the stack's own, and the search reaches it beside only some defects. ", "HSE06": 3.2, "HISS": 3.74, "TASK": 2.82, "r²SCAN": 2.47}, {"member": "O", "note": "The stack was built round an H atom at this site, so a larger passivant may have less room than one that was there as the insulator grew. With the passivant: In charge −1 the atoms ended in different forms in HSE06 and r²SCAN, so part of their difference is one of structure. With the passivant: In HSE06's charge 0 and −1 one of the stack's own H atoms has left its bond (N88–H89), which makes another defect. Its energy and levels include that reaction.", "HSE06": 1.05, "HISS": 1.58, "TASK": 0.45, "r²SCAN": 0.49}, {"member": "S", "note": "The stack was built round an H atom at this site, so a larger passivant may have less room than one that was there as the insulator grew. In HSE06 the passivant isn't only a cap, as it also bonds to other atoms: in charge +1, N88. Such a charge's energies aren't those of one bond.", "HSE06": 1.49, "HISS": 1.99, "TASK": 0.9, "r²SCAN": 0.87}, {"member": "Sb in place of the Si", "note": "In HSE06 these two charges are never the lowest together. ", "HSE06": 4.25, "HISS": 4.84, "TASK": 3.91, "r²SCAN": 3.52}], "agreement": {"margin": 0.05, "HISS against HSE06": {"on_each_member's_sign": {"agree": 4, "disagree": 0}, "on_each_pair's_order": {"agree": 6, "disagree": 0}, "mean_difference": 0.54, "mean_absolute_difference_as_percent_of_the_mean_size": 21.6, "mean_absolute_difference_in_changes_between_members_as_percent_of_their_mean_size": 2.5}, "TASK against HSE06": {"on_each_member's_sign": {"agree": 4, "disagree": 0}, "on_each_pair's_order": {"agree": 6, "disagree": 0}, "mean_difference": -0.478, "mean_absolute_difference_as_percent_of_the_mean_size": 19.1, "mean_absolute_difference_in_changes_between_members_as_percent_of_their_mean_size": 8.8}, "r²SCAN against HSE06": {"on_each_member's_sign": {"agree": 4, "disagree": 0}, "on_each_pair's_order": {"agree": 6, "disagree": 0}, "mean_difference": -0.66, "mean_absolute_difference_as_percent_of_the_mean_size": 26.4, "mean_absolute_difference_in_changes_between_members_as_percent_of_their_mean_size": 5.5}}}, {"quantity": "the binding energy against the free atoms or radicals, in eV, with the Fermi level at mid-gap in amorphous Si₃N₄", "methods_and_checks": ["Plane-wave PAW DFT, with waves that fade out about a cutoff of 510 eV and end at 561, the one k-point (¼, ¼, ¼) and 0.01 eV of Gaussian smearing. The meta-GGA r²SCAN and the screened hybrid HSE06 each relaxed all the atoms, at a fixed lattice. The learned potential PET-MAD proposed the forms. Each defect is in its lowest held charge, and a group such as OH is whole unless a note says otherwise. A layer's band edges are calculated apart, in the same functional on a k-mesh, and lined up by the potential at its inner atoms. They are the bulk material's, and lack a thin layer's confinement, though a monolayer's are those of the lone sheet. A crystal's have r²SCAN's shift from spin–orbit coupling, which nothing else has, and a glass's lie in the tails of its bands. Against 10 measured activation energies of H₂'s reaction with dangling bonds and of the H's loss, with zero-point terms, HSE06 was 0.35 eV off on average (16% of their size). That missed our marks, but beat predicting no change between like cases. The others' mean misses were: HISS 0.36 eV (17%), r²SCAN 0.39 eV (18%). At the Si and Ge of a channel, its barriers counted from H₂ in the gas were on average 0.33 eV too low (21%), and its energies to free an H atom 0.48 eV too high (18%). Some of the measured barriers count from H₂ dissolved in the oxide, which could move that first error by 0.1 eV (6%) either way. Those are all in Si, SiGe, SiC or SiO₂, and no other material's, passivant's or step's energy was checked. r²SCAN's anharmonic X–H stretches were on average 2.6% from 12 measured ones, some of them on free surfaces. That failed our check, as it did no better between like cases than predicting no change. Against 10 measured levels of dangling bonds at Si and SiC under SiO₂, HSE06 was 0.58 eV off on average (28% of the gap). That failed our check, as it did no better between like cases than predicting no change. On Si its +1/0 levels were on average 0.31 eV too low (28%), and its 0/−1 levels 0.13 eV too high (12%). On SiC those of a C adatom over a second-layer C, which may not be the measured centre, were 2.01 eV too high (62%). Against 46 measured levels of main-group defects in bulk crystals, placed in the middle of such stacks' channels, HSE06 gave a value for 43, and was 0.13 eV off on average (7% of the gap). That missed our marks, but beat predicting no change between like cases. Against 24 measured levels of transition metals placed likewise, HSE06 was 0.18 eV off on average (13% of the gap). That passed our check. Against 9 measured levels in insulators, which are less surely assigned, HSE06 gave a value for 7, and was 0.54 eV off on average (8% of the insulator's calculated gap), mostly too low. That missed our marks, but beat predicting no change between like cases. Against 36 measured valence offsets at insulators, HSE06 was 0.73 eV off on average (36% of their size), mostly too low. That missed our marks, but beat predicting no change between like cases. HSE06's isotropic hyperfine couplings were a median of 22% from 9 measured ones. That missed our marks, but beat predicting no change between like cases. For SiO₂ on Si₃N₄, the HSE06 barrier for holes from amorphous Si₃N₄ into amorphous SiO₂, as a mean over its interfaces, is 0.28 eV (11%) under one laboratory's measurement. At the nitride's K centre (a dangling bond on Si with three N behind it), HSE06 had the neutral's spin on that Si, as measured, at 6 of 6 sites, and the measured negative U at 2 of 6 sites (with no value at 1). The mean of its two levels was 1.22 eV too low (27% of the gap). This is no independent check. "], "members": [{"member": "Br", "note": "The stack was built round an H atom at this site, so a larger passivant may have less room than one that was there as the insulator grew.", "HSE06": 3.58, "HISS": 3.67, "r²SCAN": 3.76}, {"member": "Cl", "note": "The stack was built round an H atom at this site, so a larger passivant may have less room than one that was there as the insulator grew.", "HSE06": 4.48, "HISS": 4.55, "r²SCAN": 4.62}, {"member": "H", "HSE06": 4.1, "HISS": 4.18, "r²SCAN": 4.11}, {"member": "O", "note": "At mid-gap HSE06 has the charge 0 when bare, and −1 with the passivant. The stack was built round an H atom at this site, so a larger passivant may have less room than one that was there as the insulator grew. With the passivant: In charge −1 the atoms ended in different forms in HSE06 and r²SCAN, so part of their difference is one of structure. With the passivant: In HSE06's charge 0 and −1 one of the stack's own H atoms has left its bond (N88–H89), which makes another defect. Its energy and levels include that reaction.", "HSE06": 6.67, "HISS": 6.56, "r²SCAN": 7.1}, {"member": "S", "note": "At mid-gap HSE06 has the charge 0 when bare, and −1 with the passivant. The stack was built round an H atom at this site, so a larger passivant may have less room than one that was there as the insulator grew. In HSE06 the passivant isn't only a cap, as it also bonds to other atoms: in charge +1, N88. Such a charge's energies aren't those of one bond.", "HSE06": 4.43, "HISS": 4.33, "r²SCAN": 4.84}], "agreement": {"margin": 0.05, "all methods": {"on_each_member's_sign": {"agree": 5, "disagree": 0}, "on_each_pair's_order": {"agree": 9, "disagree": 1}}, "HISS against HSE06": {"on_each_member's_sign": {"agree": 5, "disagree": 0}, "on_each_pair's_order": {"agree": 9, "disagree": 0, "too_close_to_tell": 1}, "mean_difference": 0.006, "mean_absolute_difference_as_percent_of_the_mean_size": 1.9, "mean_absolute_difference_in_changes_between_members_as_percent_of_their_mean_size": 8.8}, "r²SCAN against HSE06": {"on_each_member's_sign": {"agree": 5, "disagree": 0}, "on_each_pair's_order": {"agree": 9, "disagree": 0, "too_close_to_tell": 1}, "mean_difference": 0.234, "mean_absolute_difference_as_percent_of_the_mean_size": 5.0, "mean_absolute_difference_in_changes_between_members_as_percent_of_their_mean_size": 16.9}}}]}